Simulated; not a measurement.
{"formula": "SrSiO3", "space_group": "C2/c", "property": "relaxed structure and ground state", "method": {"name": "BLYP", "program": "dft", "in_general": "The crystal is relaxed with density functional theory in a plane-wave PAW code, using BLYP, a GGA functional, with spin. DFT starts from a learned potential's guess (PET-MAD or PET-OMat) where that lies near the starting structure, and from the starting structure too where the guess goes far. A few collinear magnetic orders are tried wherever a moment survives, and the relaxation keeps the starting symmetry unless such an order lowers it. All this is at 0 K, for perfectly ordered crystals, without zero-point energy, spin–orbit coupling, a Hubbard U or long-range dispersion forces."}, "values": {"volume_Å3_per_atom": 15.75, "density_g_per_cm3": 3.45, "formation_energy_eV_per_atom": -3.127, "band_gap_eV": 4.61, "least_direct_gap_eV": 4.68, "magnetic_order": "none"}, "structure": {"cell": {"a": 12.587, "b": 7.295, "c": 11.07, "beta": 111.64}, "sites": [["Sr", "4c", 0.25, 0.25, 0], ["Sr", "8f", 0.0882, 0.2367, 0.4992], ["Si", "4e", 0, 0.8295, 0.25], ["Si", "8f", 0.1233, 0.458, 0.2463], ["O", "4e", 0, 0.3695, 0.25], ["O", "8f", 0.0469, 0.0674, 0.8882], ["O", "8f", 0.1058, 0.3117, 0.7478], ["O", "8f", 0.1277, 0.4073, 0.1068], ["O", "8f", 0.2209, 0.4068, 0.3842]], "relaxed_in": "BLYP", "starting_structure": "a measured one from the Crystallography Open Database", "before_relaxation": {"space_group": "C2/c", "cell": {"a": 12.333, "b": 7.146, "c": 10.885, "beta": 111.57}, "sites": [["Sr", "4c", 0.25, 0.25, 0], ["Sr", "8f", 0.0873, 0.2396, 0.4992], ["Si", "4e", 0, 0.8319, 0.25], ["Si", "8f", 0.1241, 0.4574, 0.246], ["O", "4e", 0, 0.369, 0.25], ["O", "8f", 0.0468, 0.0658, 0.8888], ["O", "8f", 0.1072, 0.3097, 0.7495], ["O", "8f", 0.1272, 0.4067, 0.1045], ["O", "8f", 0.222, 0.4059, 0.3832]]}}, "measured": ["Measured at 293 K: a = 12.333 Å, b = 7.146 Å, c = 10.885 Å and β = 111.57° (Nishi, Acta Crystallographica C, 1997; COD 2006166). The relaxed volume is 5.9% larger. In the measured cell, the relaxed fractional coordinates put every atom within 0.03 Å of its measured place."], "notes_on_the_results": {"notes": ["Relaxed SrSiO₃: space group C2/c, 30 atoms in the primitive cell, 15.75 Å³ per atom, 3.45 g/cm³", "Neighbours: Sr1 and Sr2 have 8 O at 2.50 to 2.82 Å. Si1 and Si2 have 4 O at 1.61 to 1.70 Å [SiO₄ tetrahedron, angles 105 to 125°]. O1 and O3 have 2 Si at 1.69 to 1.70 Å (135° apart) and 2 Sr at 2.73 to 2.75 Å. O2, O4 and O5 have 1 Si at 1.61 Å and 3 Sr at 2.50 to 2.82 Å. The shortest Si–Si distance is 3.13 Å and Sr–Si 3.38 Å.", "Formation energy: −3.127 eV per atom, from fcc Sr (space group Fm-3m), Si (space group Fd-3m) and O₂ molecules.", "Magnetism: no moments survive from a start with parallel spins.", "Band gap (BLYP): 4.61 eV, indirect, from a point near k = (0.03, 0, −0.37) to Γ. At their nearest, the two edges' k-points lie 0.22 Å⁻¹ apart. The least direct gap is 4.68 eV, at Γ. Here k is in the reciprocal axes of the conventional cell."]}, "run_times": {"this_calculation": ["BLYP single point (30 atoms, 24 k-points, spin-polarised): 19 s on 4 vCPUs (AMD EPYC).", "BLYP single point (30 atoms, 75 k-points): 9 s on 16 vCPUs (AMD EPYC).", "BLYP relaxation (30 atoms, 24 k-points, 6 steps): 5 s on 16 vCPUs (AMD EPYC).", "BLYP single point with band energies, 2 runs (30 atoms, 24 k-points): 6 s (bands at 22 k-points) and 12 s (bands at 52 k-points) on 16 vCPUs (AMD EPYC).", "BLYP single point with band energies (30 atoms, 24 k-points, bands at 16 k-points): 18 s on 4 vCPUs (AMD EPYC).", "Together these used 11 vCPU-minutes."]}}